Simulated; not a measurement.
{"formula": "Ba5PdAu", "space_group": "C2/c", "property": "plasma frequency and Fermi velocity", "method": {"name": "r²SCAN", "program": "The DFT code and BoltzTraP2 26.3.1", "known_error": "In our tests on 28 metals, its plasma frequencies missed the measured ones by 13% in the median and were mostly too high, most of all in the magnets Fe and FeSn, at 1.7 and 2.6 times the measured."}, "notes": ["BoltzTraP2 interpolated the bands from 770 irreducible k-points. The sums over the Fermi surface are at 300 K, without spin–orbit coupling. The plasma frequency is Drude's, unscreened. All electrons are taken to have one mean free path λ, which isn't calculated. Correlations that make electrons heavier are left out.", "These are the figures of the magnetic order that is given, and can change much with that order."], "caution": "The crystal's structure or ground state is in some doubt; see the notes after the results.", "values": {"plasma_frequency_eV": 1.34, "rms_fermi_velocity_1e5_m_per_s": 2.66, "resistivity_times_mean_free_path_1e-16_ohm_m2": 76.9, "lowest_plasma_frequency_eV": 1.12, "highest_plasma_frequency_eV": 1.6, "resistivity_times_mean_free_path_along_best_axis_1e-16_ohm_m2": 57.4, "resistivity_times_mean_free_path_along_worst_axis_1e-16_ohm_m2": 101, "spin_polarisation_of_current_percent": 3}, "structure": {"cell": {"a": 12.245, "b": 10.265, "c": 12.046, "beta": 110.53}, "sites": [["Ba", "4e", 0, 0.739, 0.25], ["Ba", "8f", 0.1043, 0.315, 0.149], ["Ba", "8f", 0.188, 0.0388, 0.5084], ["Pd", "4c", 0.25, 0.25, 0], ["Au", "4e", 0, 0.0591, 0.25]], "relaxed_in": "r²SCAN", "starting_structure": "a calculated one from the Alexandria database"}, "ground_state": {"method": "r²SCAN", "program": "dft", "energy_above_hull_meV_per_atom": 81, "magnetic_order": "ferromagnetic", "kind_of_order_is_decided_in_this_method": false}, "notes_on_the_results": {"notes": ["The plasma frequency is 1.60 eV along b, 1.26 at 20° from the normal to the ab plane and 1.12 at 20° from a, with a root mean square of 1.34.", "The resistivity times λ is 57.4 × 10⁻¹⁶ Ω m² along b, 85.6 at 6° from [101] and 101 at 5° from [10−1], with a harmonic mean of 76.9.", "The mean plasma frequency is 0.96 eV for the majority spin and 0.93 eV for the minority spin, which add in squares. In these sums the two spins have 0.23 and 0.26 states per eV and atom, with root-mean-square velocities of 2.79 and 2.54 × 10⁵ m/s. With one relaxation time, the current's spin polarisation is 3%, in favour of the majority spin.", "The remaining notes are on the crystal's structure and ground state.", "The magnetic order is undecided, since a rougher run with opposed spins, which are slight within the atomic spheres, ended near or below parallel spins and wasn't followed up. DFT often gives a metal weak moments that the real one lacks, so this one's may not be real."]}, "run_times": {"this_property": ["r²SCAN single point with band energies, 8 runs (14 atoms, 128 k-points, spin-polarised): from 73 s (bands at 101 k-points) to 4.1 min (bands at 320 k-points) on 16 vCPUs, summing to 18 min.", "BoltzTraP2, band interpolation and Boltzmann transport, 4 runs (14 atoms): from 3 s (21 bands, 39 irreducible k-points) to 5 s (22 bands, 770 irreducible k-points) on 4 vCPUs (Intel Xeon), summing to 15 s.", "Together these used 4.9 vCPU-hours."]}}